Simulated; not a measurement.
{"formula": "RhAsS", "space_group": "Pca2_1", "property": "surface energy and band edges", "of": {"face": "(0 0 1)", "terminations": ["S, with Rh at 0.65 Å beneath it as cut", "As, with Rh at 0.66 Å beneath it as cut"]}, "method": {"name": "r²SCAN on a slab, with HSE06 for the band edges that are marked so", "program": "dft", "known_error": "In our tests on ten faces, ionisation energies were on average 0.4 eV off in HSE06 and 0.8 in r²SCAN, and up to 1.1 and 1.7 too low (MgO), and seven faces' affinities 0.3 and 0.4 eV off on average, and up to 0.9 and 1.2; the surface energy is untested."}, "notes": ["The band edges given are the crystal's own.", "The surface stress is rough: in our test on one face of a metal, it went from 0.8 to 1.9 N/m with the mesh and the thickness.", "The cut breaks 5.9 Rh–As (2.43 Å) and 5.9 Rh–S (2.43 Å) bonds per nm², for the two new faces together.", "The slab's two sides differ, so its energy and stress are their means, and any pair of numbers is in the order of the terminations.", "The slab is bare and stoichiometric. A learned potential (PET-OMat) chose its cut and starting positions, from which r²SCAN relaxed it, with its middle held. A reconstruction may have been missed.", "The remaining notes are on the crystal's structure and ground state.", "The gap in r²SCAN is typically 20 to 30% too narrow, by our tests."], "caution": "Some of these results are doubtful; see the notes after them.", "values": {"mean_surface_energy_J_per_m2": 1.3, "ionisation_energy_eV": [5.68, 5.85], "electron_affinity_eV": [4.32, 4.49], "ionisation_energy_hse06_eV": [5.74, 6.34], "electron_affinity_hse06_eV": [3.88, 4.47], "work_function_eV": [4.96, 5.13], "mean_tensile_surface_stress_averaged_over_directions_N_per_m": 0.1, "outer_atoms_move_out_from_slab_middle_A": [{"S": -0.03}, {"As": -0.03}]}, "structure": {"cell": {"a": 5.808, "b": 5.818, "c": 5.8}, "sites": [["Rh", "4a", 0.0002, 0.2468, 0], ["As", "4a", 0.1145, 0.634, 0.1146], ["S", "4a", 0.1133, 0.1366, 0.3875]], "relaxed_in": "r²SCAN", "starting_structure": "a calculated one from the Open Quantum Materials Database", "slab": {"atoms": 36, "thickness_A": 17.4, "surface_cell": {"a": 5.81, "b": 5.82, "gamma": 90.0}}}, "ground_state": {"method": "r²SCAN", "program": "dft", "energy_above_hull_meV_per_atom": 0, "magnetic_order": "none"}, "notes_on_the_results": {"notes": ["The slab has no gap, because its faces have states of their own or charge passes between them. Moments or a larger reconstruction could open a gap and lower the energy.", "The band edges in HSE06 rest on its gap for the crystal, of 1.86 eV. In our tests on eight semiconductors of Ru or Ir, HSE06's gaps were 0.3 eV wider than measured on average, and r²SCAN's were the nearer in six.", "HSE06 was run on a mesh that is coarse for a slab with no gap, so its band edges are less sure."]}, "run_times": {"this_property": ["The learned potential PET-OMat, first guess at the structure, which DFT may not use (12 atoms): 12 s on 4 vCPUs (AMD EPYC).", "The learned potential PET-OMat, screening and relaxations of candidate slabs, 3 runs (at most 128 atoms): from 42 s (1 face) to 4.8 min (12 faces) on 16 vCPUs (AMD EPYC), summing to 6.4 min.", "r²SCAN relaxation in a fixed cell, 7 runs (cell with vacuum): from 31 s (24 atoms, 9 k-points, 4 steps) to 4.1 min (36 atoms, 49 k-points, 4 steps) on 16 vCPUs, summing to 11 min.", "r²SCAN single point, 8 runs: from 14 s (12 atoms, 80 k-points) to 74 s (24 atoms, 25 k-points, cell with vacuum) on 4 vCPUs (AMD EPYC), summing to 5.0 min.", "r²SCAN single point, 7 runs: from 23 s (12 atoms, 1,200 k-points) to 3.9 min (36 atoms, 100 k-points, cell with vacuum) on 16 vCPUs, summing to 10 min.", "r²SCAN single point with band energies, 2 runs (36 atoms, 25 k-points, cell with vacuum): 2.2 min (bands at 38 k-points) and 3.9 min (bands at 28 k-points) on 16 vCPUs.", "r²SCAN single point with band energies, 2 runs (12 atoms, bands at 1 k-point): 7 s (36 k-points) and 14 s (5×5×5 k-mesh) on 4 vCPUs (AMD EPYC).", "HSE06 single point with band energies (12 atoms, 5×5×5 k-mesh, bands at 5 k-points): 1.9 min on 16 vCPUs (AMD EPYC).", "HSE06 single point, 3 runs (24 atoms, cell with vacuum): from 4.1 min (9 k-points) to 9.7 min (16 k-points) on 16 vCPUs, summing to 20 min.", "Together these used 15 vCPU-hours.", "These runs were for 3 cuts of its faces together."]}}